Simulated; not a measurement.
{"formula": "KMnNpO6", "space_group": "P312", "property": "relaxed structure and formation energy", "method": {"name": "r²SCAN", "program": "dft", "known_error": "On compounds of Pa to Cm in our tests, with or without rVV10, it missed over 50 measured formation enthalpies by 0.07 to 0.08 eV per atom and 147 volumes by 2.2% on average."}, "notes": ["A learned potential took the relaxation's first steps, and DFT finished it. No distortion of lower symmetry was looked for, except any that an order of spins or orbitals brings, so the crystal may be unstable against one.", "The values with spin–orbit coupling rest on a further run, with no atom moved and the spins started along c. All the others leave it out. With Pa to Cm we haven't tested the coupling's effect on the formation energy against measurement, and it can differ much between functionals and between programs.", "The hull is built from a list of measured and predicted phases of these elements, in the same method. Most of those were relaxed by a learned potential and then loosely by DFT, which in a few left the potential's cell as it was.", "In our tests the cohesive energies of 22 transition metals missed by 0.4 eV per atom on average, and a compound carries its elements' errors in proportion.", "In our tests the cohesive energies of Th to Cm missed by up to 1 eV per atom.", "Our list of phases has no other structure of this formula, so none was compared.", "Neptunium has no stable isotope, so this crystal is radioactive.", "Its gap is called direct or indirect in the zone of the magnetic cell, which is twice as large as the crystal's primitive cell and folds its bands.", "With spin–orbit coupling a gap in r²SCAN is usually too narrow, so it needn't be nearer the real one than the gap without.", "r²SCAN can choose the wrong magnetic order, or give one to a crystal that really has none."], "caution": "Some of these results are doubtful; see the notes after them.", "structure": {"cell": {"a": 5.236, "c": 5.912}, "sites": [["K", "1a", 0, 0, 0], ["Mn", "1d", "1/3", "2/3", 0.5], ["Np", "1f", "2/3", "1/3", 0.5], ["O", "6l", 0.0163, 0.3845, 0.6781]], "relaxed_in": "r²SCAN", "before_relaxation": {"source": "a calculated one from the Alexandria database", "space_group": "P312", "cell": {"a": 5.32, "c": 5.995}, "sites": [["K", "1a", 0, 0, 0], ["Mn", "1d", "1/3", "2/3", 0.5], ["Np", "1f", "2/3", "1/3", 0.5], ["O", "6l", 0.0121, 0.3845, 0.679]]}}, "values": {"formation_energy_eV_per_atom": -2.332, "energy_above_hull_meV_per_atom": 108, "cohesive_energy_eV_per_atom": 5.16, "band_gap_eV": 1.03, "gap_is_direct": false, "least_direct_gap_eV": 1.04, "density_g_per_cm3": 5.05, "volume_Å3_per_atom": 15.6, "magnetic_order": "antiferromagnetic", "kind_of_order_is_decided_in_this_method": true, "net_moment_μB_per_formula_unit": 0.0, "formation_energy_with_spin_orbit_eV_per_atom": -2.378, "band_gap_with_spin_orbit_eV": 0.76, "dimensions_of_bonding": 3, "is_polar": false, "nearest_neighbours_Å": {"Mn–O": 1.9, "Np–O": 2.01, "K–O": 2.74}, "neighbours": {"K": "6 O at 2.74 Å [KO₆ octahedron, angles 77 to 105°]", "Mn": "6 O at 1.90 Å [MnO₆ octahedron, angles 81 to 95°]", "Np": "6 O at 2.01 Å [NpO₆ octahedron, angles 76 to 95°]", "O": "1 Mn at 1.90 Å, 1 Np at 2.01 Å and 1 K at 2.74 Å"}, "shortest_distances_of_other_pairs_Å": {"Mn–Np": 3.02}, "lowest_mixture_of_other_formulas": [{"formula": "K2Np2O7", "space_group": "Imma", "share_of_atoms": 0.611, "formation_energy_eV_per_atom": -2.895, "structure_is_from": "Alexandria"}, {"formula": "MnO2", "space_group": "P4_2/mnm", "share_of_atoms": 0.333, "formation_energy_eV_per_atom": -2.008, "structure_is_from": "the Materials Project"}, {"formula": "O2", "space_group": "C2/m", "share_of_atoms": 0.056, "formation_energy_eV_per_atom": -0.028, "structure_is_from": "the Materials Project"}], "energy_above_that_mixture_meV_per_atom": 108}, "notes_on_the_results": {"notes": ["Through its 6 O, Mn shares edges with 3 Np. Through its 6 O, Np shares edges with 3 Mn. That count leaves out K.", "The formation energy is relative to bcc K, antiferromagnetic δ-Mn (lower in r²SCAN than its usual form), α-Np and O₂ molecules.", "Without a U, the gap in r²SCAN of a compound with moments on an open d shell can be several times too narrow."]}, "run_times": {"relaxation_and_ground_state": ["The learned potential PET-OMat, first guess at the structure, which DFT may not use (9 atoms): 9 s on 4 vCPUs (AMD EPYC).", "r²SCAN single point, 8 runs: from 11 s (9 atoms, 96 k-points, light settings) to 87 s (9 atoms, 384 k-points, spin-polarised) on 4 vCPUs (Intel Xeon), summing to 7.0 min.", "r²SCAN single point, 2 runs (spin-polarised): 10 s (9 atoms, 81 k-points) and 41 s (18 atoms, 192 k-points) on 16 vCPUs (Intel Xeon).", "r²SCAN relaxation (9 atoms, 150 k-points, spin-polarised, 5 steps): 19 s on 16 vCPUs (AMD EPYC).", "r²SCAN single point with band energies, 2 runs (18 atoms, 192 k-points, spin-polarised): 51 s (bands at 30 k-points) and 52 s (bands at 78 k-points) on 16 vCPUs (Intel Xeon).", "r²SCAN single point with band energies (18 atoms, 24 k-points, bands at 12 k-points, spin-polarised): 1.7 min on 4 vCPUs (Intel Xeon).", "r²SCAN+SOC single point with band energies, 2 runs (18 atoms, 24 k-points): 1.9 min (bands at 12 k-points) and 9.5 min (with a search for the band edges over many further k-points) on 16 vCPUs (Intel Xeon).", "Together these used 4.4 vCPU-hours."]}}